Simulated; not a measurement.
{"formula": "Cr5Al8", "space_group": "I-43m", "property": "electric field gradients and quadrupole couplings", "method": {"name": "r²SCAN", "program": "dft", "known_error": "In our tests on 74 crystals, none a known magnet or with a U, 83 quadrupole couplings lay typically 10% from the measured ones, but small ones can be far off, and in four salts with nearly degenerate d orbitals Fe's Mössbauer splittings were mostly 1.6 to 3 times too large."}, "notes": ["The gradients are for atoms at rest. Vzz is the tensor's principal value of largest size. A coupling is the size of eQVzz/h, for the isotope's tabulated quadrupole moment Q (Stone, IAEA, INDC(NDS)-0833, 2021). A site's number counts its element's sites in the structure's order.", "The gradients are those of the magnetic state, whose order, uneven filling of the orbitals or slight distortion can give a site a gradient or an asymmetry that the structure's symmetry forbids. Where it makes a site's atoms differ, the largest is given. An NQR line leaves out the hyperfine field of that order, which would split it.", "The remaining notes are on the crystal's structure and ground state.", "r²SCAN puts the magnetic metals Cr, Fe and Co too low in energy beside many of their compounds, so one that has been made can seem unstable, most of all where that element is among its competing phases.", "r²SCAN can give a metal moments that are too large, or that the real one lacks, and can choose the wrong order.", "r²SCAN's large moments on Cr made several metals' volumes over 5% too large in our tests."], "caution": "Some of these results are doubtful; see the notes after them.", "values": {"sites": {"Cr1": {"Vzz_1e21_V_per_m2": 2.43, "asymmetry": 0.0, "isotope": "53Cr", "quadrupole_coupling_size_MHz": 8.82, "highest_NQR_line_MHz": 4.41}, "Cr2": {"Vzz_1e21_V_per_m2": 2.41, "asymmetry": 0.5, "isotope": "53Cr", "quadrupole_coupling_size_MHz": 8.72, "highest_NQR_line_MHz": 4.54}, "Al1": {"Vzz_1e21_V_per_m2": 2.95, "asymmetry": 0.0, "Vzz_axis": "along ⟨111⟩", "isotope": "27Al", "quadrupole_coupling_size_MHz": 10.5, "highest_NQR_line_MHz": 3.14}, "Al2": {"Vzz_1e21_V_per_m2": -2.44, "asymmetry": 0.25, "Vzz_axis": "towards a neighbouring Cr", "isotope": "27Al", "quadrupole_coupling_size_MHz": 8.65, "highest_NQR_line_MHz": 2.56}}}, "structure": {"cell": {"a": 9.129}, "sites": [["Cr", "8c", 0.1703, 0.1703, 0.1703], ["Cr", "12e", 0.3474, 0, 0], ["Al", "8c", 0.388, 0.388, 0.388], ["Al", "24g", 0.182, 0.182, 0.4718]], "relaxed_in": "r²SCAN", "starting_structure": "a calculated one from the Open Quantum Materials Database"}, "ground_state": {"method": "r²SCAN", "program": "dft", "energy_above_hull_meV_per_atom": 61, "magnetic_order": "antiferromagnetic"}, "notes_on_the_results": {"notes": ["By Löwdin's projections, Al1's p orbital along the axis of Vzz holds 0.64 electrons, and the two across it 0.83 each on average; Al2's p orbital along the axis of Vzz holds 0.88 electrons, and the two across it 0.72 each on average. These counts move charge from anions to cations, so they compare only between sites with like neighbours, and to about 0.03 electron. In our tests an imbalance of under 0.2 electron followed the gradient poorly.", "At Cr1 and Cr2, a coarser mesh of k-points may change the gradient by up to a quarter, or by 0.04 × 10²¹ V/m² where it is small."]}, "run_times": {"this_property": ["r²SCAN single point with electric field gradients, 2 runs (52 atoms, spin-polarised): 57 s (5×5×5 k-mesh) and 2.0 min (128 k-points) on 16 vCPUs (Intel Xeon).", "r²SCAN single point (52 atoms, 128 k-points, spin-polarised): 3.0 min on 16 vCPUs (Intel Xeon).", "Together these used 94 vCPU-minutes."]}}